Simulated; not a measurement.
{"formula": "Pt3As2", "space_group": "C2/c", "property": "relaxed structure and formation energy", "method": {"name": "r²SCAN", "program": "our DFT code", "known_error": "On compounds other than oxides and halides in our tests, it missed measured formation enthalpies by 0.06 eV per atom and volumes by 1.6% on average. Its competing phases and elements may have used any of our builds. Put on one zero, their energies agreed within 0.13 meV per atom in nine of ten, but about one magnetic run in fifty ended in another state."}, "notes": ["The values with spin–orbit coupling rest on a further run, with no atom moved. All the others leave it out. In our tests on six compounds, our DFT code and VASP differed by 0.01 eV per atom on average in the coupling's effect on the formation energy.", "The hull is built from a list of measured and predicted phases of these elements, in the same method. Most of those were relaxed by a learned potential and then loosely by DFT, which in a few left the potential's cell as it was.", "In our tests the cohesive energies of 22 transition metals missed by 0.4 eV per atom on average, and a compound carries its elements' errors in proportion.", "The states at the Fermi level are averaged over about 0.1 eV.", "A label such as Pt1 counts that element's sites, in the structure's order.", "The formation energy is relative to fcc Pt and black As (not its usual form)."], "structure": {"cell": {"a": 11.379, "b": 6.243, "c": 5.177, "beta": 111.33}, "sites": [["Pt", "4e", 0, 0.0771, 0.25], ["Pt", "8f", 0.1206, 0.4148, 0.0967], ["As", "8f", 0.155, 0.2052, 0.7095]], "relaxed_in": "r²SCAN", "before_relaxation": {"source": "a calculated one from the Alexandria database", "space_group": "C2/c", "cell": {"a": 11.818, "b": 6.212, "c": 5.27, "beta": 116.09}, "sites": [["Pt", "4e", 0, 0.0261, 0.25], ["Pt", "8f", 0.1151, 0.3872, 0.0925], ["As", "8f", 0.1566, 0.2287, 0.6779]]}}, "values": {"formation_energy_eV_per_atom": -0.32, "energy_above_hull_meV_per_atom": 46, "cohesive_energy_eV_per_atom": 4.88, "band_gap_eV": 0.0, "states_at_fermi_level_per_eV_per_atom": 0.32, "unenhanced_sommerfeld_coefficient_mJ_per_K2_per_mol_of_atoms": 0.76, "density_g_per_cm3": 14.25, "volume_Å3_per_atom": 17.13, "magnetic_order": "none", "formation_energy_with_spin_orbit_eV_per_atom": -0.287, "band_gap_with_spin_orbit_eV": 0.0, "states_at_fermi_level_with_spin_orbit_per_eV_per_atom": 0.34, "dimensions_of_bonding": 3, "is_polar": false, "nearest_neighbours_Å": {"Pt–As": 2.44}, "neighbours": {"Pt1": "4 As (2 at 2.52 and 2 at 2.56 Å) and 4 Pt (2 at 2.76 and 2 at 2.78 Å)", "Pt2": "3 As (1 at 2.44, 1 at 2.49 and 1 at 2.54 Å) and 4 Pt (1 at 2.77, 1 at 2.78 and 2 at 2.80 Å) [2 more As at 3.23 to 3.32 Å]", "As": "5 Pt at 2.44 to 2.56 Å"}, "lowest_mixture_of_other_formulas": [{"formula": "Pt5As2", "space_group": "C2/c", "share_of_atoms": 0.7, "formation_energy_eV_per_atom": -0.269, "structure_is_by_analogy": true}, {"formula": "PtAs2", "space_group": "Pa-3", "share_of_atoms": 0.3, "formation_energy_eV_per_atom": -0.592, "structure_is_from": "the Materials Project"}], "energy_above_that_mixture_meV_per_atom": 46}, "notes_on_the_results": {"notes": ["DFT reaches this structure both by itself and after a learned potential has taken the relaxation's first steps. No distortion of lower symmetry was looked for, except any that an order of spins or orbitals brings, so the crystal may be unstable against one.", "Through its 4 As, Pt1 shares edges with 2 Pt, and corners with 12 Pt (Pt–As–Pt 89 to 131°). Through its 3 As, Pt2 shares an edge with 1 Pt, and corners with 10 Pt (Pt–As–Pt 68 to 131°).", "Another structure of this formula, one built by analogy with a form of Pt₃Sb₂, in space group Ibam, lies 12 meV per atom above the crystal.", "No lower state came from starting with parallel spins."]}, "run_times": {"relaxation_and_ground_state": ["The learned potential PET-MAD, first guess at the structure, which DFT may not use (10 atoms): 17 s on 4 vCPUs (Intel Xeon).", "Our DFT code, r²SCAN single point, 3 runs (10 atoms): from 18 s to 19 s (both of those: 60 k-points, spin-polarised) on 4 vCPUs (Intel Xeon), summing to 55 s.", "Our DFT code, r²SCAN single point, 3 runs (10 atoms): from 14 s to 17 s (both of those: 192 k-points, spin-polarised, light settings) on 16 vCPUs (Intel Xeon), summing to 47 s.", "Our DFT code, r²SCAN relaxation, 3 runs (10 atoms): from 18 s (96 k-points, 9 steps) to 28 s (512 k-points, 6 steps) on 16 vCPUs (Intel Xeon), summing to 70 s.", "Our DFT code, r²SCAN single point with band energies (10 atoms, 300 k-points, bands at 397 k-points): 19 s on 16 vCPUs (Intel Xeon).", "Our DFT code, r²SCAN single point with density of states (10 atoms, 135 k-points, 1,080-point k-mesh for the density of states): 27 s on 16 vCPUs (Intel Xeon).", "Our DFT code, r²SCAN+SOC single point with density of states (10 atoms, 135 k-points, 1,080-point k-mesh for the density of states): 75 s on 16 vCPUs (Intel Xeon).", "Together these used 68 vCPU-minutes."]}}